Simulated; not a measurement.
{"material": "amorphous Nb₅₃La₄₇ oxide", "nominal_atomic_percent": {"La": 15.51, "Nb": 17.49, "O": 67.0}, "how_its_cells_were_made": "The learned potential PET-MAD-S 1.6 cooled 6 melts of about 101 atoms (starting temperature 3700 to 4300 K) at 80 to 94 K/ps, with its pressure corrected to DFT's, to 45% of their starting temperature, and then to 300 K in a few ps. VASP, in r²SCAN+rVV10 without spin, then relaxed each glass's atoms and volume at 0 K. Springs kept the hot anions from pairing. So fast a quench leaves more disorder than a real glass has, and the composition may really crystallise or unmix.", "cell": "Number 3 of 6. One cell's values scatter about the glass's.", "atoms_in_the_cell": {"La": 16, "Nb": 18, "O": 69}, "structure": {"method": "A learned potential's quench, last relaxed in r²SCAN+rVV10 by our DFT code.", "cubic_cell_side_angstrom": 11.414, "positions_angstrom": {"La": [[0.43, 1.01, 9.63], [4.37, 1.1, 9.45], [9.13, 3.65, 4.56], [7.91, 5.86, 7.91], [0.42, 8.52, 7.63], [3.96, 6.68, 1.94], [8.66, 10.74, 3.06], [0.88, 9.24, 3.99], [8.24, 1.62, 8.65], [4.6, 7.14, 9.49], [7.76, 6.98, 1.51], [4.42, 0.02, 3.54], [1.12, 5.07, 8.2], [6.43, 10.14, 6.72], [1.85, 5.49, 4.62], [0.74, 1.75, 3.68]], "Nb": [[10.96, 8.73, 0.52], [8.42, 8.99, 9.47], [6.8, 1.27, 0.79], [9.87, 2.06, 1.04], [5.52, 9.56, 0.66], [3.97, 8.09, 5.6], [2.48, 11.27, 6.89], [6.26, 2.22, 5.95], [10.91, 5.61, 2.38], [5.49, 4.96, 4.42], [2.14, 9.39, 10.36], [1.99, 4.36, 0.37], [9.09, 7.57, 5.12], [6.85, 4.32, 10.96], [10.08, 4.28, 10.15], [10.33, 0.21, 6.05], [2.54, 1.29, 0.97], [4.13, 4.33, 7.14]], "O": [[2.33, 0.02, 10.92], [2.01, 7.76, 9.46], [10.93, 11.18, 4.15], [1.5, 8.62, 0.68], [10.52, 8.66, 5.56], [1.0, 6.59, 6.5], [7.76, 10.58, 8.75], [9.1, 5.43, 2.84], [8.35, 3.88, 9.23], [4.57, 3.01, 5.52], [6.09, 5.27, 9.52], [6.1, 6.42, 3.5], [10.21, 5.72, 8.98], [10.54, 6.9, 0.91], [4.32, 3.12, 8.45], [2.19, 0.21, 2.48], [6.07, 11.17, 11.07], [8.6, 8.24, 3.47], [10.73, 1.98, 5.62], [7.82, 2.9, 0.98], [6.14, 0.6, 5.09], [6.21, 2.39, 10.56], [11.15, 3.27, 8.94], [9.71, 2.06, 10.51], [11.38, 9.76, 10.36], [6.75, 3.52, 4.23], [4.04, 9.37, 10.47], [4.22, 10.95, 7.49], [10.49, 3.92, 0.82], [1.54, 5.53, 1.88], [8.07, 2.63, 6.44], [4.39, 1.32, 1.06], [7.72, 8.06, 6.24], [2.35, 4.04, 6.45], [2.18, 1.31, 7.98], [11.38, 4.16, 3.65], [7.01, 7.85, 9.22], [4.24, 9.62, 1.95], [9.65, 1.85, 2.93], [9.58, 8.25, 8.32], [1.78, 10.25, 8.66], [5.04, 9.37, 4.79], [4.0, 4.74, 3.33], [10.66, 9.66, 2.04], [2.84, 7.64, 3.88], [0.57, 10.66, 6.42], [0.7, 5.0, 10.63], [6.04, 5.12, 0.95], [2.48, 9.12, 6.09], [8.54, 0.44, 0.82], [2.27, 2.63, 10.8], [4.13, 6.06, 5.59], [10.18, 0.43, 7.96], [9.14, 5.77, 5.76], [3.42, 5.66, 8.25], [3.44, 5.38, 11.37], [2.07, 2.94, 1.9], [9.01, 8.75, 11.26], [0.15, 1.29, 0.94], [7.05, 9.44, 1.67], [5.57, 7.68, 0.36], [8.62, 11.01, 5.59], [6.13, 1.33, 7.64], [8.45, 5.37, 11.19], [11.36, 6.94, 3.6], [4.89, 8.16, 7.23], [2.62, 0.5, 5.12], [6.05, 4.74, 6.54], [6.5, 0.69, 2.51]]}}, "density": {"method": "The volume that VASP's r²SCAN+rVV10 gave after the learned potential's quench.", "known_error": "It was 4% from the measured density (root mean square) in 45 oxide glasses and dense films.", "g_per_cm3": 5.58}, "thermal_conductivity": {"method": "Calculated by the harmonic theory of Allen and Feldman, in r²SCAN+rVV10 without spin, by our plane-wave PAW DFT code. That relaxed the cell's atoms again at its volume, to 0.003 eV/Å, and found its force constants by perturbation theory, at 500 eV and Γ. They were interpolated to 4×4×4 wavevectors, with the long-ranged forces of the Born charges. A mode's diffusivity sums its couplings to the others by the heat flux, and we gave that sum's delta function a Gaussian's standard deviation of 0.95 meV, which is four spacings of the lower half of the modes. The modes have Bose–Einstein statistics, and the structure is frozen at every temperature. Anharmonicity, the long free paths of sound waves, any electrons' heat and a film's interfaces are left out.", "known_error": "It usually reads low, and it failed its check on films. For about 55 bulk oxide glasses at room temperature, it gave a median 0.8 of the measured value, and 0.65 to 1.1 for eight in ten. About a quarter of those were measured as diffusivities, which we multiplied by our own heat capacities. For 19 oxide and nitride films the median was 0.8 too, but that range was 0.5 to 1.6, and it predicted the changes between one laboratory's films no better than assuming none. In–Zn and In–Ga–Zn oxides read 0.45 to 0.75, and no oxide of Hf or Zr could be checked. Other temperatures are nearly unchecked, and the cold values can be much lower still, as Si₃N₄'s was at 100 K.", "at_300_k_w_per_m_k": 0.712, "along_x_y_and_z_at_300_k_w_per_m_k": [0.761, 0.657, 0.717], "by_temperature_w_per_m_k": {"100 K": 0.391, "150 K": 0.519, "200 K": 0.607, "250 K": 0.668, "300 K": 0.712, "400 K": 0.767, "500 K": 0.797, "600 K": 0.816}}, "dielectric_response": {"method": "Perturbation theory in r²SCAN+rVV10 by our DFT code, on a shifted 2×2×2 mesh, with the ions' part from the harmonic modes at Γ. One soft mode can dominate that part in a cell.", "known_error": "These weren't themselves checked against measurements. In 356 oxide cells both constants were a median 2% above those of a method in VASP, whose static constant erred by about 25% against measured oxides. That one was 1.6 to 1.8 times too high for five of nine films with much La or Zr, and only 0.4 to 0.6 of the four highest measured constants, those of Nb₂O₅, SrTa₂O₆, LaLuO₃ and a bismuth borate.", "electronic_dielectric_constant": 4.4, "static_dielectric_constant": 21.8, "mean_born_charges_e": {"La": 4.43, "Nb": 5.41, "O": -2.44}}, "run_times": ["r²SCAN+rVV10 relaxation, perturbation theory with a field and Allen–Feldman sums in our DFT code (103 atoms): 687 s on 16 vCPUs (AMD EPYC)."]}